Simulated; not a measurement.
{"formula": "AgCuAl2S4", "space_group": "I-42m", "property": "point defect", "of": {"defect": "Mg on Al's site"}, "method": {"name": "r²SCAN supercell at one k-point, searched from several starting structures in PBEsol, corrected for its size, and set against HSE06's band edges", "program": "VASP 6.6.1, with our DFT code for the band edges and the permittivity, and pydefect 0.10.1 for the correction", "known_error": "Twenty-four acceptors' levels were 0.26 eV from measured ones on average, and mostly too deep; formation energies were 0.5 eV off for Schottky and Frenkel pairs, nearly all in halides, and a like calculation of neutral oxygen vacancies was 0.8 eV off."}, "notes": ["Charges from +1 to −1 were calculated, in a supercell of 48 atoms whose images lie 10.1 Å apart. There, at one mean-value k-point, away from Γ, VASP relaxed eight defect structures with PBEsol, and then, with r²SCAN, the best at each charge that the defect held. A relaxation stops, often at its first step in the second functional, once it is predicted to gain under 4 meV more in the first or 8 meV in the second, and that gain is counted. One that runs out of steps may have up to 50 meV left. The size correction (after Kumagai and Oba) uses a static permittivity of 7.4 to 7.9 by axis.", "The remaining notes are on the crystal's structure and ground state.", "r²SCAN puts Cu's and Ag's filled d levels too high, so such a compound's gap is typically 0.6 to 1.1 eV too narrow, and can close."], "caution": "Some of these results are doubtful; see the notes after them.", "structure": {"cell": {"a": 5.307, "c": 11.192}, "sites": [["Ag", "2a", 0, 0, 0], ["Cu", "2b", 0, 0, 0.5], ["Al", "4d", 0, 0.5, 0.25], ["S", "8i", 0.2329, 0.2329, 0.3651]], "relaxed_in": "r²SCAN", "starting_structure": "a calculated one from the Alexandria database"}, "values": {"host_band_gap_eV": 2.58, "stable_charges": [0, -1], "transition_levels": [{"charges": "0/-1", "above_valence_band_eV": 0.25, "below_conduction_band_eV": 2.33, "kind": "shallow acceptor"}], "formation_energy_with_fermi_level_at_valence_band_top_eV": {"0": 0.77, "-1": 1.01}, "formation_energy_with_fermi_level_in_mid_gap_eV": -0.27, "growth_for_these_energies": {"favours_the_defect": "most", "chemical_potentials_from_elements_at_0_K_eV": {"Mg": -2.97, "Al": -2.88}, "in_equilibrium_with": ["the phases into which the crystal would decompose, in its place", "solid CuAlS₂ from the Materials Project", "solid MgS from the Materials Project", "solid Cu₃AlS₄ from our own calculations"]}}, "ground_state": {"method": "r²SCAN", "program": "our DFT code", "energy_above_hull_meV_per_atom": 39, "magnetic_order": "none"}, "notes_on_the_results": {"notes": ["Aligned by the mean electrostatic potential, HSE06's valence-band top lies 0.71 eV below r²SCAN's, and its conduction-band bottom 0.04 eV above r²SCAN's, whose gap is 1.82 eV with the supercell's settings. Unless it is said below, a deep level stays put while those edges move, so its depth changes by that edge's shift.", "The level (0/−1) is shallow: no deeper state of its hole was found by a search that began in PBEsol, and a hydrogen-like model with a calculated band mass of 1.1 free-electron masses binds it by roughly 0.25 eV.", "At a charge of −1, it has 4 S at 2.42 Å, where Al had 4 S at 2.28 Å.", "These energies put the crystal 39 meV per atom above its competing phases of other formulas, so it is taken as level with them, which narrows the chemical potentials' range or fixes them.", "With the Fermi level less than 1.56 eV below the conduction-band bottom its energy is below zero, so it would form until it had pushed the Fermi level back.", "Only the nearest neighbours are listed, so longer bonds may be left out. HSE06 often makes so wide a gap too narrow, by a few tenths of an eV or, in the widest, by over 2 eV, so levels may lie further from one edge or both than is given, and one just inside the true gap may be missed. The edges' error also passes into the formation energies of charged states, and of those with a shallow or localised carrier."]}, "run_times": {"this_property": ["Our DFT code, r²SCAN single point (8 atoms, 75 k-points): 5 s on 4 vCPUs (Intel Xeon 6975P-C).", "Our DFT code, HSE06 single point with band energies (8 atoms, 75 k-points, bands at 2 k-points): 33 s on 16 vCPUs (AMD EPYC).", "Our DFT code, r²SCAN single point with band energies (8 atoms, 147 k-points, bands at 4 k-points): 4 s on 4 vCPUs (Intel Xeon 6975P-C).", "Our DFT code, r²SCAN DFPT Γ-point phonons, permittivity and Born charges with their ground state (8 atoms, 5×5×5 k-mesh, further k-points of its own for the field's response): 32 s on 16 vCPUs (AMD EPYC).", "pydefect, finite-size charge corrections, 7 runs: 2 to 3 s each on 4 vCPUs (AMD EPYC), summing to 19 s.", "Its runs, timed or not, include those on the perfect crystal, and any on an element, but not those behind its hull of competing phases."]}}